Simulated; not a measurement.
{"formula": "Rb2Np2PuTe6", "space_group": "C2/m", "property": "magnetic ground state among collinear orders", "method": {"name": "r²SCAN+rVV10", "program": "dft", "known_error": "On compounds of Ce, Yb and the actinides in our tests, it told rightly whether a magnet has a net moment or is an antiferromagnet in 29 of 41, and gave moments to 30 of 43 that have no magnetic order. Its competing phases and elements may have used any of our builds. Put on one zero, their energies agreed within 0.13 meV per atom in nine of ten, but about one magnetic run in fifty ended in another state."}, "notes": ["The moments are spins alone, and a site's is that within a sphere whose radius is about 0.4 of its atom's shortest bond.", "A label such as Te1 counts that element's sites, in the structure's order.", "The values with spin–orbit coupling rest on a further run, with no atom moved and the spins started along c. All the others leave it out. A small change in an actinide's spin doesn't show that the coupling matters little.", "The polarisation is averaged over about 0.1 eV.", "A partly filled 5f shell has several states in r²SCAN, and a calculation can end in one that is up to 0.1 eV per atom above the lowest, with another gap and another ranking of the magnetic orders. In our tests, r²SCAN's volumes for metals with moments on uranium, plutonium or americium ran from 6% too small to 15% too large.", "The moments on neptunium and plutonium are the spins alone, without the orbital moment, which opposes the spin and is usually as large or larger. The real moments on neptunium and plutonium, and their order, may be quite different, and in many such metals they vanish. With five 5f electrons plutonium's real moment is about 1 μB at most, and with six it is zero, so a larger spin here doesn't mean a larger real moment.", "r²SCAN+rVV10 can give a metal moments that are too large, or that the real one lacks, and can choose the wrong order."], "caution": "Some of these results are doubtful; see the notes after them.", "values": {"magnetic_order": "ferromagnetic", "kind_of_order_is_decided_in_this_method": false, "net_moment_μB_per_formula_unit": 12.0, "magnetisation_T": 0.31, "site_moments_μB": {"Np": 3.63, "Pu": 4.9, "Te1": -0.12, "Te2": -0.11}, "spin_polarisation_at_fermi_level_percent": 100, "whole_band_gap_of_the_insulating_spin_eV": 2.4, "with_spin_orbit": {"sizes_of_spin_moments_μB": {"Np": 3.48, "Pu": 4.71}, "net_spin_moment_μB_per_formula_unit": 11.65}, "without_it_on_the_same_k_points": {"sizes_of_spin_moments_μB": {"Np": 3.64, "Pu": 4.9}, "net_spin_moment_μB_per_formula_unit": 12.0}, "list_of_orders": [{"order": "spins opposed in half of the Np–Np pairs at 4.49 Å, 1/3 of the Np–Pu pairs at 4.51 Å and half of the Np–Np pairs at 8.93 Å", "energy_meV_per_magnetic_atom": -42}, {"order": "spins opposed in half of the Np–Np pairs at 4.49 Å, 2/3 of the Np–Pu pairs at 4.51 Å and half of the Np–Np pairs at 8.93 Å", "energy_meV_per_magnetic_atom": -38}, {"order": "spins opposed in all of the Np–Np pairs at 4.49 Å, 2/3 of the Np–Pu pairs at 4.51 Å and none of the Np–Np pairs at 8.93 Å", "energy_meV_per_magnetic_atom": -0.4}, {"order": "parallel spins", "energy_meV_per_magnetic_atom": 0}, {"order": "Np opposed to Pu (spins opposed in none of the Np–Np pairs at 4.49 Å, all of the Np–Pu pairs at 4.51 Å and none of the Np–Np pairs at 8.93 Å)", "energy_meV_per_magnetic_atom": 89}]}, "structure": {"cell": {"a": 7.743, "b": 13.573, "c": 8.96, "beta": 106.93}, "sites": [["Rb", "4g", 0, 0.1654, 0], ["Np", "4h", 0, 0.3329, 0.5], ["Pu", "2c", 0, 0, 0.5], ["Te", "4i", 0.2687, 0, 0.2981], ["Te", "8j", 0.2358, 0.167, 0.7027]], "relaxed_in": "r²SCAN+rVV10", "starting_structure": "a calculated one from the Alexandria database"}, "ground_state": {"method": "r²SCAN+rVV10", "program": "dft", "energy_above_hull_meV_per_atom": 53}, "notes_on_the_results": {"notes": ["By their coarse meshes of k-points, the list's energies can be several meV off.", "The magnetic order is undecided, since the states that were compared may fill their orbitals differently. The values are for the one that ends lowest.", "This is the lowest state found from 12 collinear starts. The list's distances and energies, per Np or Pu atom, are from rougher runs with fewer k-points, on the structure relaxed from parallel spins. With the two compared states relaxed and with the full k-points, the best other state (spins opposed in half of the Np–Np pairs at 4.49 Å, 2/3 of Np–Pu at 4.51 Å and half of Np–Np at 8.93 Å) lies 13.7 meV per Np or Pu atom higher. The list leaves out further states, from +1.5 up.", "The rougher runs and the final ones disagree by far more than their k-points explain, so they probably reached different fillings of the orbitals. So the differences from parallel spins in the list aren't couplings of the spins, and the order is in doubt.", "It is a half-metal, with its gap in the minority spin. DFT can miss strong correlation in the 5f bands of neptunium and plutonium, so the real states at the Fermi level may be quite different."]}}